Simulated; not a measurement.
{"formula": "MnRu3Al4", "space_group": "I4/mmm", "property": "electric field gradients and quadrupole couplings", "method": {"name": "r²SCAN", "program": "dft", "known_error": "In our tests on 74 crystals, none a known magnet or with a U, 83 quadrupole couplings lay typically 10% from the measured ones, but small ones can be far off, and in four salts with nearly degenerate d orbitals Fe's Mössbauer splittings were mostly 1.6 to 3 times too large."}, "notes": ["The gradients are for atoms at rest. Vzz is the tensor's principal value of largest size. A coupling is the size of eQVzz/h, for the isotope's tabulated quadrupole moment Q (Stone, IAEA, INDC(NDS)-0833, 2021). A site's number counts its element's sites in the structure's order.", "The remaining notes are on the crystal's structure and ground state.", "r²SCAN can give a metal moments that are too large, or that the real one lacks, and can choose the wrong order."], "caution": "Some of these results are doubtful; see the notes after them.", "structure": {"cell": {"a": 4.246, "c": 11.934}, "sites": [["Mn", "2a", 0, 0, 0], ["Ru", "2b", 0, 0, 0.5], ["Ru", "4e", 0, 0, 0.2455], ["Al", "8g", 0, 0.5, 0.1319]], "relaxed_in": "r²SCAN", "starting_structure": "a calculated one from the Alexandria database"}, "values": {"sites": {"Mn": {"Vzz_1e21_V_per_m2": -1.96, "asymmetry": 0.25, "isotope": "55Mn", "quadrupole_coupling_size_MHz": 15.6, "highest_NQR_line_MHz": 4.62}, "Ru1": {"Vzz_1e21_V_per_m2": -4.68, "asymmetry": 0.13, "isotope": "101Ru", "quadrupole_coupling_size_MHz": 52.0, "highest_NQR_line_MHz": 15.6}, "Ru2": {"Vzz_1e21_V_per_m2": 2.45, "asymmetry": 0.04, "isotope": "101Ru", "quadrupole_coupling_size_MHz": 27.2, "highest_NQR_line_MHz": 8.16}, "Al": {"Vzz_1e21_V_per_m2": 0.19, "asymmetry": 0.35, "Vzz_axis": "along c", "isotope": "27Al", "quadrupole_coupling_size_MHz": 0.685, "highest_NQR_line_MHz": 0.201}}}, "ground_state": {"method": "r²SCAN", "program": "dft", "energy_above_hull_meV_per_atom": 0, "magnetic_order": "antiferromagnetic"}, "notes_on_the_results": {"notes": ["At Al, a coarser mesh of k-points changes the gradient by 6%.", "By Löwdin's projections, Al's p orbital along the axis of Vzz holds 0.75 electrons, and the two across it 0.74 each on average. These counts move charge from anions to cations, so they compare only between sites with like neighbours, and to about 0.03 electron. In our tests an imbalance of under 0.2 electron followed the gradient poorly.", "At Mn, Ru1 and Ru2, a coarser mesh of k-points may change the gradient by up to a quarter, or by 0.04 × 10²¹ V/m² where it is small.", "The gradients are those of the magnetic state, whose order, uneven filling of the orbitals or slight distortion can give a site a gradient or an asymmetry that the structure's symmetry forbids. Where it makes a site's atoms differ, the largest is given. Vzz runs from +0.175 to +0.193 at Al. An NQR line leaves out the hyperfine field of that order, which would split it."]}, "run_times": {"this_property": ["r²SCAN single point with electric field gradients, 2 runs (16 atoms, spin-polarised): 29 s (480 k-points) and 56 s (972 k-points) on 16 vCPUs (AMD EPYC).", "r²SCAN single point (16 atoms, 480 k-points, spin-polarised): 40 s on 16 vCPUs (AMD EPYC).", "Together these used 33 vCPU-minutes."]}}